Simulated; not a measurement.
{"formula": "Sc2FeIrGa4", "space_group": "Amm2", "property": "Bader charges", "method": {"name": "r²SCAN, with Bader's analysis of the density", "program": "our DFT code", "known_error": "In our tests on over 100 crystals, our DFT code's and VASP's mean charges of an element differed by 0.01 e in the median, and by about 0.3 e at most, in perchlorates, where our DFT code's match a calculation with all the electrons."}, "notes": ["Sites are numbered by element in the order of the structure's list, and are given only where an element's atoms differ by 0.05 e or more.", "A Bader charge is not an oxidation state: in a salt it's usually smaller, and in an alloy it also counts how the atoms share the space.", "Our own script averages the atoms' charges, and gives any maximum of the density on a bond between two like atoms of a non-metal or metalloid to those atoms.", "Electrons between the atoms, as in an electride, count as an atom's unless the density has a maximum there.", "The values leave out spin–orbit coupling.", "The remaining notes are on the crystal's structure and ground state.", "r²SCAN puts the magnetic metals Cr, Fe and Co too low in energy beside many of their compounds, so one that has been made can seem unstable, most of all where that element is among its competing phases.", "r²SCAN can give a metal moments that are too large, or that the real one lacks, and can choose the wrong order."], "values": {"mean_charges_e": {"Sc": 1.58, "Fe": -0.43, "Ir": -1.67, "Ga": -0.26}, "charges_of_unlike_sites_e": {"Sc1": 1.54, "Sc2": 1.62, "Ga1": -0.4, "Ga2": -0.13}, "mean_basin_volumes_Å3": {"Sc": 11.4, "Fe": 16.1, "Ir": 23.8, "Ga": 17.1}}, "structure": {"cell": {"a": 6.449, "b": 4.126, "c": 9.852}, "sites": [["Sc", "2a", 0, 0, 0], ["Sc", "2b", 0.5, 0, 0.1636], ["Fe", "2a", 0, 0, 0.2898], ["Ir", "2b", 0.5, 0, 0.8783], ["Ga", "4c", 0.1957, 0, 0.7128], ["Ga", "4c", 0.2968, 0, 0.4536]], "relaxed_in": "r²SCAN", "starting_structure": "a calculated one from the Open Quantum Materials Database"}, "ground_state": {"method": "r²SCAN", "program": "our DFT code", "energy_above_hull_meV_per_atom": 104, "magnetic_order": "antiferromagnetic"}, "run_times": {"this_property": ["Our DFT code, r²SCAN single point with Bader charges (16 atoms, 384 k-points, spin-polarised): 49 s on 16 vCPUs (AMD EPYC)."]}}